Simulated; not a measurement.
{"formula": "LiYF4", "space_group": "I4_1/a", "property": "relaxed structure and ground state", "method": {"name": "revPBE", "program": "dft", "in_general": "The crystal is relaxed with density functional theory in a plane-wave PAW code, using revPBE, a GGA functional, with spin. DFT starts from a learned potential's guess (PET-MAD or PET-OMat) where that lies near the starting structure, and from the starting structure too where the guess goes far. A few collinear magnetic orders are tried wherever a moment survives, and the relaxation keeps the starting symmetry unless such an order lowers it. All this is at 0 K, for perfectly ordered crystals, without zero-point energy, spin–orbit coupling, a Hubbard U or long-range dispersion forces."}, "values": {"volume_Å3_per_atom": 12.81, "density_g_per_cm3": 3.71, "formation_energy_eV_per_atom": -3.637, "band_gap_eV": 7.99, "least_direct_gap_eV": 8.04, "magnetic_order": "none"}, "structure": {"origin_choice": 2, "cell": {"a": 5.303, "c": 10.934}, "sites": [["Li", "4a", 0, 0.25, 0.125], ["Y", "4b", 0, 0.25, 0.625], ["F", "16f", 0.1678, 0.0345, 0.7947]], "relaxed_in": "revPBE", "starting_structure": "a measured one from the Crystallography Open Database", "before_relaxation": {"space_group": "I4_1/a", "origin_choice": 2, "cell": {"a": 5.164, "c": 10.741}, "sites": [["Li", "4a", 0, 0.25, 0.125], ["Y", "4b", 0, 0.25, 0.625], ["F", "16f", 0.1645, 0.0317, 0.7937]]}}, "measured": ["Measured at an unlisted temperature: a = 5.164 Å and c = 10.741 Å (Garcia and Ryan, Acta Crystallographica C, 1993; COD 2001129). The relaxed volume is 7.3% larger. In the measured cell, the relaxed fractional coordinates put every atom within 0.03 Å of its measured place."], "notes_on_the_results": {"notes": ["Relaxed LiYF₄: space group I4_1/a, 12 atoms in the primitive cell, 12.81 Å³ per atom, 3.71 g/cm³", "Neighbours: Li has 4 F at 1.96 Å [LiF₄ tetrahedron, angles 102 to 127°]. Y has 8 F (4 at 2.28 and 4 at 2.35 Å) [YF₈ triangular dodecahedron]. F has 1 Li at 1.96 Å and 2 Y at 2.28 and 2.35 Å. The shortest Li–Y distance is 3.75 Å, Li–Li 3.81 Å and Y–Y 3.81 Å.", "Formation energy: −3.637 eV per atom, from bcc Li (space group Im-3m), hcp Y (space group P6_3/mmc) and F₂ molecules.", "Magnetism: no moments survive from a start with parallel spins.", "Band gap (revPBE): 7.99 eV, indirect, from the zone-boundary point k = (0, 0, 1) to Γ. The least direct gap is 8.04 eV, at Γ. Here k is in the reciprocal axes of the conventional cell."]}, "run_times": {"this_calculation": ["revPBE single point, 2 runs (12 atoms): 4 s (245 k-points) and 7 s (75 k-points, spin-polarised) on 4 vCPUs (AMD EPYC).", "revPBE relaxation (12 atoms, 75 k-points, 7 steps): 15 s on 4 vCPUs (AMD EPYC).", "revPBE single point with band energies, 2 runs (12 atoms, 75 k-points): 2 s (bands at 6 k-points) and 7 s (bands at 81 k-points) on 4 vCPUs (AMD EPYC).", "Together these used 2.3 vCPU-minutes."]}}